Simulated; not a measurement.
{"formula": "Ca2Au3Al2", "space_group": "Cmcm", "property": "relaxed structure and formation energy", "method": {"name": "r²SCAN", "program": "our DFT code", "known_error": "On alloys and other crystals with few anions or none in our tests, it missed measured formation enthalpies by 0.05 eV per atom and volumes by 1.5% on average. Its competing phases and elements may have used any of our builds. Put on one zero, their energies agreed within 0.13 meV per atom in nine of ten, but about one magnetic run in fifty ended in another state."}, "notes": ["A learned potential took the relaxation's first steps, and DFT finished it. No distortion of lower symmetry was looked for, except any that an order of spins or orbitals brings, so the crystal may be unstable against one.", "The values with spin–orbit coupling rest on a further run, with no atom moved. All the others leave it out. In our tests on six compounds, our DFT code and VASP differed by 0.01 eV per atom on average in the coupling's effect on the formation energy.", "The hull is built from a list of measured and predicted phases of these elements, in the same method. Most of those were relaxed by a learned potential and then loosely by DFT, which in a few left the potential's cell as it was.", "In our tests the cohesive energies of 22 transition metals missed by 0.4 eV per atom on average, and a compound carries its elements' errors in proportion.", "The states at the Fermi level are averaged over about 0.1 eV.", "A label such as Ca1 counts that element's sites, in the structure's order.", "The formation energy is relative to fcc Ca, fcc Au and fcc Al.", "Our list of phases has no other structure of this formula, so none was compared."], "values": {"formation_energy_eV_per_atom": -0.752, "energy_above_hull_meV_per_atom": 0, "cohesive_energy_eV_per_atom": 3.84, "band_gap_eV": 0.0, "states_at_fermi_level_per_eV_per_atom": 0.36, "unenhanced_sommerfeld_coefficient_mJ_per_K2_per_mol_of_atoms": 0.85, "density_g_per_cm3": 8.06, "volume_Å3_per_atom": 21.33, "magnetic_order": "none", "formation_energy_with_spin_orbit_eV_per_atom": -0.775, "band_gap_with_spin_orbit_eV": 0.0, "states_at_fermi_level_with_spin_orbit_per_eV_per_atom": 0.38, "dimensions_of_bonding": 3, "is_polar": false, "nearest_neighbours_Å": {"Au–Al": 2.59, "Ca–Au": 3.0}, "neighbours": {"Ca1": "9 Au (4 at 3.08, 1 at 3.20 and 4 at 3.53 Å)", "Ca2": "6 Au (4 at 3.00 and 2 at 3.21 Å) and 6 Al (4 at 3.25 and 2 at 3.26 Å)", "Au1": "6 Al (4 at 2.62 and 2 at 2.68 Å) and 3 Ca (1 at 3.20 and 2 at 3.21 Å)", "Au2": "1 Al at 2.59 Å, 2 Au at 2.70 and 2.92 Å and 6 Ca (2 at 3.00, 2 at 3.08 and 2 at 3.53 Å)", "Al": "4 Au (1 at 2.59, 2 at 2.62 and 1 at 2.68 Å), 3 Al (1 at 2.83 and 2 at 3.04 Å) and 3 Ca (2 at 3.25 and 1 at 3.26 Å)"}, "shortest_distances_of_other_pairs_Å": {"Ca–Ca": 3.92}, "lowest_mixture_of_other_formulas": [{"formula": "Ca3Au4Al4", "space_group": "Immm", "share_of_atoms": 0.524, "formation_energy_eV_per_atom": -0.736, "structure_is_from": "Alexandria"}, {"formula": "CaAu2Al", "space_group": "Pnma", "share_of_atoms": 0.381, "formation_energy_eV_per_atom": -0.745, "structure_is_from": "our own calculations"}, {"formula": "CaAu", "space_group": "P2_1/m", "share_of_atoms": 0.095, "formation_energy_eV_per_atom": -0.853, "structure_is_by_analogy": true}], "energy_above_that_mixture_meV_per_atom": -2}, "structure": {"cell": {"a": 4.276, "b": 19.018, "c": 7.343}, "sites": [["Ca", "4c", 0, 0.0578, 0.25], ["Ca", "4c", 0, 0.8519, 0.25], ["Au", "4c", 0, 0.2261, 0.25], ["Au", "8f", 0, 0.4319, 0.0509], ["Al", "8f", 0, 0.3025, 0.5571]], "relaxed_in": "r²SCAN", "before_relaxation": {"source": "a guess, made by putting other elements into another crystal's structure, and relaxing or resizing it with learned potentials", "space_group": "Cmcm", "cell": {"a": 4.261, "b": 19.059, "c": 7.357}, "sites": [["Ca", "4c", 0, 0.058, 0.25], ["Ca", "4c", 0, 0.8504, 0.25], ["Au", "4c", 0, 0.2261, 0.25], ["Au", "8f", 0, 0.4322, 0.0525], ["Al", "8f", 0, 0.3033, 0.5565]]}}, "notes_on_the_results": {"notes": ["The relaxed crystal is itself among the listed phases, one built by analogy with a form of Ca₂Au₃Ga₂.", "No lower state came from starting with parallel spins."]}, "run_times": {"relaxation_and_ground_state": ["The learned potential PET-MAD, first guess at the structure, which DFT may not use (14 atoms): 18 s on 4 vCPUs (AMD EPYC).", "Our DFT code, r²SCAN single point, 2 runs (14 atoms): 15 s (135 k-points, light settings) and 18 s (36 k-points, spin-polarised) on 4 vCPUs (AMD EPYC).", "Our DFT code, r²SCAN single point, 3 runs (14 atoms): from 10 s to 13 s (both of those: 135 k-points, spin-polarised, light settings) on 16 vCPUs, summing to 36 s.", "Our DFT code, r²SCAN relaxation, 2 runs (14 atoms, 4 steps): 9 s (120 k-points) and 21 s (320 k-points) on 16 vCPUs (AMD EPYC).", "Our DFT code, r²SCAN single point with band energies (14 atoms, 162 k-points, bands at 152 k-points): 15 s on 16 vCPUs (AMD EPYC).", "Our DFT code, r²SCAN single point with density of states (14 atoms, 80 k-points, 640-point k-mesh for the density of states): 9 s on 16 vCPUs (AMD EPYC).", "Our DFT code, r²SCAN+SOC single point with density of states (14 atoms, 80 k-points, 640-point k-mesh for the density of states): 56 s on 16 vCPUs (AMD EPYC).", "Together these used 42 vCPU-minutes."]}}